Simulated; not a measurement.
{"formula": "Ca2HfPt4Ge3", "space_group": "P-4m2", "property": "orbital make-up of the electronic states", "method": {"name": "r²SCAN, with Löwdin's projections of the states", "program": "our DFT code", "known_error": "In our tests on 61 crystals, our DFT code and VASP agreed within 0.05 eV on a centre and 1 point on a share nine times in ten, but another choice of orbitals often changes a share by 10 to 60% of itself, and typically moves a centre by 0.1 eV, or by 0.3 for an early metal's d and 0.7 for a metal's p."}, "notes": ["Our DFT code projects the states on free atoms' orbitals, made orthogonal by Löwdin's method, and our own script averages over energy, so counts and shares are approximate.", "A shell's centre is the mean energy of the middle 80% of its filled states, over all its element's atoms, and its marks are the means around their 10% and 90% points. Its count includes its share of the bonds, so a formally empty shell has one too.", "Energies are from the Fermi level, and states are counted down to −12 eV, or −17 for Hf 5d, Ge 4s and Ge 4p. A shell may have gaps between its marks, so its centre is a mean and needn't be a level. Weight in a distant band can pull a mark far out, and the centre too.", "Densities of states are of both spins, and are converged to about 5%, except beside narrow peaks and in dips. Those at the Fermi level are averaged over about 0.1 eV, so beside a steep edge they take in its tail.", "The rest of the states lies in shells that aren't named, such as most elements' outer s, or in no orbital, as between the atoms. Most metals' empty p shells aren't projected on, so their neighbours' counts and shares take in part of that weight.", "The empty d shell of Ca is projected on for the shares, and not for the counts.", "The d shell of Ca is wide enough to take in part of the neighbours' states, so its weight at the Fermi level can be too high.", "These states are calculated without spin–orbit coupling, which would split Hf 5d and Pt 5d."], "structure": {"cell": {"a": 4.127, "c": 11.244}, "sites": [["Ca", "2g", 0, 0.5, 0.2666], ["Hf", "1a", 0, 0, 0], ["Pt", "1c", 0.5, 0.5, 0.5], ["Pt", "1d", 0, 0, 0.5], ["Pt", "2g", 0, 0.5, 0.8512], ["Ge", "1b", 0.5, 0.5, 0], ["Ge", "2g", 0, 0.5, 0.633]], "relaxed_in": "r²SCAN", "starting_structure": "a calculated one from the Alexandria database"}, "values": {"filled_shells": {"Hf 5d": {"electrons_per_atom": 3.0, "centre_eV": -3.1, "lower_mark_eV": -6.6, "upper_mark_eV": -0.4}, "Pt 5d": {"electrons_per_atom": 9.0, "centre_eV": -4.03, "lower_mark_eV": -5.7, "upper_mark_eV": -2.3}, "Ge 4s": {"electrons_per_atom": 1.5, "centre_eV": -9.37, "lower_mark_eV": -10.9, "upper_mark_eV": -3.0}, "Ge 4p": {"electrons_per_atom": 3.2, "centre_eV": -3.8, "lower_mark_eV": -6.4, "upper_mark_eV": -0.6}}, "states_at_the_fermi_level_per_eV_per_atom": 0.54, "mean_states_per_eV_per_atom_in_ranges_from_the_fermi_level": {"−1.5 to 0 eV": 0.44, "−0.3 to 0 eV": 0.48, "0 to 0.3 eV": 0.54, "0 to 1.5 eV": 0.43}, "shares_at_the_fermi_level_percent": {"Pt 5d": 33, "Ge 4p": 25, "Hf 5d": 14, "Ca 3d": 11, "Ge 4s": 3, "the rest": 14}, "states_at_the_fermi_level_per_eV_per_atom_of_its_element": {"Ca 3d": 0.3, "Hf 5d": 0.74, "Pt 5d": 0.45, "Ge 4s": 0.048, "Ge 4p": 0.46}}, "ground_state": {"method": "r²SCAN", "program": "our DFT code", "energy_above_hull_meV_per_atom": 80, "magnetic_order": "none"}, "notes_on_the_results": {"notes": ["Within 1.5 eV of the Fermi level the density of states, per eV and atom and averaged over about 0.1 eV, is highest (0.55) at +0.05 eV. Within 1.5 eV of the Fermi level it is lowest (0.31) at +1.10 eV."]}, "run_times": {"this_property": ["Our DFT code, r²SCAN single point with density of states, 2 runs (10 atoms, 324 k-points, 1,536-point k-mesh for the density of states): 53 to 75 s each on 16 vCPUs (Intel Xeon).", "Of these, the runs added for the analysis of the shells (methods run: r²SCAN) used 14 vCPU-minutes.", "Of these, the runs added for the analysis of the Fermi level (methods run: r²SCAN) used 20 vCPU-minutes.", "A calculation may also rest on runs that weren't added for it."]}}